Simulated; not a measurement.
{"formula": "Cu2MnGe", "space_group": "P4/mmm", "property": "relaxed structure and formation energy", "method": {"name": "r²SCAN", "program": "dft", "known_error": "On magnetic metals in our tests, it missed measured formation enthalpies by 0.08 eV per atom and volumes by 2% on average. Its competing phases and elements may have used any of our builds. Put on one zero, their energies agreed within 0.13 meV per atom in nine of ten, but about one magnetic run in fifty ended in another state."}, "notes": ["A learned potential took the relaxation's first steps, and DFT finished it. No distortion of lower symmetry was looked for, except any that an order of spins or orbitals brings, so the crystal may be unstable against one.", "The hull is built from a list of measured and predicted phases of these elements, in the same method. Most of those were relaxed by a learned potential and then loosely by DFT, which in a few left the potential's cell as it was.", "In our tests the cohesive energies of 22 transition metals missed by 0.4 eV per atom on average, and a compound carries its elements' errors in proportion.", "The states at the Fermi level are averaged over about 0.1 eV.", "The formation energy is relative to fcc Cu, antiferromagnetic δ-Mn (lower in r²SCAN than its usual form) and diamond Ge.", "Our list of phases has no other structure of this formula, so none was compared.", "r²SCAN can give a metal moments that are too large, or that the real one lacks, and can choose the wrong order."], "values": {"formation_energy_eV_per_atom": -0.076, "energy_above_hull_meV_per_atom": 14, "cohesive_energy_eV_per_atom": 3.8, "band_gap_eV": 0.0, "states_at_fermi_level_per_eV_per_atom": 0.28, "unenhanced_sommerfeld_coefficient_mJ_per_K2_per_mol_of_atoms": 0.66, "density_g_per_cm3": 8.15, "volume_Å3_per_atom": 12.98, "magnetic_order": "antiferromagnetic", "kind_of_order_is_decided_in_this_method": true, "net_moment_μB_per_formula_unit": 0.0, "dimensions_of_bonding": 3, "is_polar": false, "nearest_neighbours_Å": {"Cu–Cu": 2.61, "Mn–Ge": 2.61}, "neighbours": {"Cu": "4 Cu at 2.61 Å, 4 Mn at 2.65 Å and 4 Ge at 2.65 Å [cuboctahedron]", "Mn": "4 Ge at 2.61 Å and 8 Cu at 2.65 Å [cuboctahedron]", "Ge": "4 Mn at 2.61 Å and 8 Cu at 2.65 Å [cuboctahedron]"}, "shortest_distances_of_other_pairs_Å": {"Mn–Mn": 3.7, "Ge–Ge": 3.7}, "lowest_mixture_of_other_formulas": [{"formula": "MnCuGe", "space_group": "P4/nmm", "share_of_atoms": 0.75, "formation_energy_eV_per_atom": -0.119, "structure_is_from": "our own calculations"}, {"formula": "Cu", "share_of_atoms": 0.25}], "energy_above_that_mixture_meV_per_atom": 14}, "measured": ["Measured on Cu2MnGe (tetragonal): saturation moment per atom 0.71 μB (printed as average moment per Mn atom)."], "structure": {"cell": {"a": 3.695, "c": 3.801}, "sites": [["Cu", "2e", 0, 0.5, 0.5], ["Mn", "1a", 0, 0, 0], ["Ge", "1c", 0.5, 0.5, 0]], "relaxed_in": "r²SCAN", "before_relaxation": {"source": "a calculated one from the Alexandria database", "space_group": "P4/mmm", "cell": {"a": 3.624, "c": 3.929}, "sites": [["Cu", "2e", 0, 0.5, 0.5], ["Mn", "1a", 0, 0, 0], ["Ge", "1c", 0.5, 0.5, 0]]}}, "notes_on_the_results": {"notes": ["Its electrons could fill whole bands, but these overlap the next by at least 1.49 eV."]}, "run_times": {"relaxation_and_ground_state": ["The learned potential PET-OMat, first guess at the structure, which DFT may not use (4 atoms): 8 s on 4 vCPUs (Intel Xeon).", "r²SCAN single point, 11 runs (spin-polarised): from 5 s (4 atoms, 192 k-points) to 20 s (8 atoms, 882 k-points) on 4 vCPUs (AMD EPYC), summing to 1.8 min.", "r²SCAN relaxation (4 atoms, 700 k-points, spin-polarised, 6 steps): 11 s on 4 vCPUs (AMD EPYC).", "r²SCAN relaxation, 3 runs (spin-polarised): from 8 s (8 atoms, 350 k-points, 5 steps) to 25 s (4 atoms, 3,888 k-points, 9 steps) on 16 vCPUs (AMD EPYC), summing to 44 s.", "r²SCAN single point with band energies (8 atoms, 882 k-points, bands at 213 k-points, spin-polarised): 11 s on 16 vCPUs (AMD EPYC).", "Together these used 23 vCPU-minutes."]}}